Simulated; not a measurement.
{"formula": "Bi2(O2)F6", "space_group": "P2_1/c", "property": "electric field gradients and quadrupole couplings", "method": {"name": "r²SCAN", "program": "dft", "known_error": "In our tests on 74 crystals, none a known magnet or with a U, 83 quadrupole couplings lay typically 10% from the measured ones, but small ones can be far off, and in four salts with nearly degenerate d orbitals Fe's Mössbauer splittings were mostly 1.6 to 3 times too large."}, "notes": ["The gradients are for atoms at rest. Vzz is the tensor's principal value of largest size. A coupling is the size of eQVzz/h, for the isotope's tabulated quadrupole moment Q (Stone, IAEA, INDC(NDS)-0833, 2021, and for Bi arXiv:2503.19488). A site's number counts its element's sites in the structure's order. The gradients are calculated with harder PAW data than usual, which can change the gradients at elements other than Bi by about a tenth.", "Spin–orbit coupling is left out, which can move the gradients at and beside Bi. In our tests it moved some heavy elements' by next to nothing, and Bi's in Bi₂Se₃ by over half.", "The gradients are those of the magnetic state, whose order, uneven filling of the orbitals or slight distortion can give a site a gradient or an asymmetry that the structure's symmetry forbids. Where it makes a site's atoms differ, the largest is given. An NQR line leaves out the hyperfine field of that order, which would split it.", "The remaining notes are on the crystal's structure and ground state.", "Where the moments lie on non-metals, the gap in r²SCAN can be far narrower than a hybrid functional's.", "r²SCAN can choose the wrong magnetic order, or give one to a crystal that really has none."], "caution": "Some of these results are doubtful; see the notes after them.", "values": {"sites": {"Bi": {"Vzz_1e21_V_per_m2": -21.9, "asymmetry": 0.21, "Vzz_axis": "towards a neighbouring F", "isotope": "209Bi", "quadrupole_coupling_size_MHz": 224, "highest_NQR_line_MHz": 37.2}, "O": {"Vzz_1e21_V_per_m2": 14.1, "asymmetry": 0.03, "isotope": "17O", "quadrupole_coupling_size_MHz": 8.71, "highest_NQR_line_MHz": 2.61}, "F1": {"Vzz_1e21_V_per_m2": 8.67, "asymmetry": 0.51}, "F2": {"Vzz_1e21_V_per_m2": 5.15, "asymmetry": 0.91}, "F3": {"Vzz_1e21_V_per_m2": 7.81, "asymmetry": 0.56}}}, "structure": {"cell": {"a": 4.386, "b": 11.662, "c": 5.943, "beta": 94.75}, "sites": [["Bi", "4e", 0.2169, 0.1522, 0.4602], ["O", "4e", 0.1089, 0.5097, 0.5656], ["F", "4e", 0.051, 0.723, 0.3759], ["F", "4e", 0.2484, 0.5647, 0.0505], ["F", "4e", 0.4099, 0.1815, 0.8174]], "relaxed_in": "r²SCAN", "starting_structure": "a calculated one from the Alexandria database"}, "ground_state": {"method": "r²SCAN", "program": "dft", "energy_above_hull_meV_per_atom": 95, "magnetic_order": "antiferromagnetic", "kind_of_order_is_decided_in_this_method": false}, "notes_on_the_results": {"notes": ["By Löwdin's projections, Bi's p orbital along the axis of Vzz holds 0.45 electrons, and the two across it 0.41 each on average. These counts move charge from anions to cations, so they compare only between sites with like neighbours, and to about 0.03 electron. In our tests an imbalance of under 0.2 electron followed the gradient poorly.", "Where the asymmetry is near 1, Vzz's sign and axis say little.", "The remaining notes are on the crystal's structure and ground state.", "The magnetic order is undecided, since the lowest states are too close to rank with confidence.", "The gap depends on the order: in r²SCAN and on the same k-points, another state, with a net moment of 1.0 μB per formula unit, has a gap that is 0.12 eV narrower."]}, "run_times": {"this_property": ["r²SCAN single point with electric field gradients (40 atoms, 72 k-points, spin-polarised, 800 eV cutoff): 2.3 min on 16 vCPUs (AMD EPYC).", "r²SCAN single point (40 atoms, 72 k-points, spin-polarised): 1.7 min on 16 vCPUs (AMD EPYC).", "Together these used 64 vCPU-minutes."]}}